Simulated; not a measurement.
{"film": "amorphous Ga–Zn oxide (Ga:Zn = 1:5)", "defect": "one added Cl", "series": "Added Cl atoms in amorphous Ga–Zn oxide (Ga:Zn = 1:5), from site to site", "method": "Plane-wave PAW DFT in our DFT code, at the one k-point (¼, ¼, ¼) and at the film's own fixed lattice. r²SCAN found the structures, with the middle of a smooth cutoff at 330 eV in the searches and then at 540 eV. HSE06, DD-PBE0 and HISS are single points at those structures, at 510 eV. DD-PBE0 has 1/ε∞ = 0.288 of exact exchange, by the film's calculated ε∞, and HISS is a double range-separated hybrid. An even number of electrons was relaxed without spin, and then tested for a lower magnetic state in r²SCAN, but not in the hybrids. \"HSE06, relaxed\" is no single point, but has each structure converged again in HSE06. At each charge DFT relaxed starting structures about the site. Where a first round of those gave a form of the wanted sort, with an even number of electrons, a learned potential proposed more. The lowest form of that sort was taken, which needn't be the lowest in the cell. Where hops were searched, it then settled, step by step, into any lower minimum that it reaches with its charge kept, either over less than 0.2 eV or, if that minimum is no hop away, by a way no higher than its lowest hop. The film wasn't annealed about it. Only the ion Cl⁻ was searched, between the film's atoms or in the place of an O that it pushes out. The first starts lay within about 3.5 Å of the chosen O, and were followed wherever they relaxed to. A formation energy has the Fermi level at the same method's conduction edge, counts Cl from ½Cl₂ at rest, and has Kumagai and Oba's correction for a charge's images. The edges are from a 2×2×2 mesh through Γ. Electrons that spread over more than a quarter of the atoms are the band's, and give no value. Atoms' charges and spins, lengths and harmonic wavenumbers are r²SCAN's, the last with all but the defect's own atoms held. A free energy adds the ideal gases, those atoms' modes and an O₂'s spin states, less the chosen O's three modes for each O of the film that those atoms include or replace, and no other change in the film's vibrations or edges. To see whether the glass itself had relaxed, each of r²SCAN's forms was undone and relaxed, which can miss a gain. A form one hop away wasn't, and may include one. It's the end of a hop that was recorded, and others may end lower. In, Ga and Zn count as bonded to O, F or N within 2.65, 2.35 and 2.5 Å, and to Cl within 0.35 more. Two anions are bonded within 2.1 Å, or 2.3 with Cl. A metal's count of O leaves out an added O₂. Its bond to O is broken or made if it passes that length by 0.15 Å on both sides. Coordinates are in Å from the middle of the defect's anions, or from the O that has most of a lone hole, as are a form's distances to the chosen site and to other forms. The film's change leaves out any atom that is added or taken out, with its bonds.", "film's_making": "The film is modelled by 7 cubic, periodic and stoichiometric cells of 150 atoms, with no surface and no hydrogen of their own. A learned potential cooled each from a melt, at 30 K/ps from 1,900 to 700 K, at no pressure. Most compositions were cooled more slowly, but those like this one then tend to crystallise. 1 more of this film's cells was dropped for beginning to crystallise. r²SCAN relaxed the cells to zero pressure, though a cube keeps a shear stress of about 1 GPa, and aged them: it put a vacancy (neutral, and +2) or a proton at each O, or a hydride beside each metal atom, relaxed, undid that and relaxed again, and kept any form that was over 0.04 eV lower with no O–O or metal–metal bond. A wider search can still find lower ones. A sputtered or ALD film isn't made so, and its structure may differ.", "known_errors": "At 30 sites of ten such defects in three compositions, r²SCAN's search was repeated with up to twice the starts and other random shakes. Of their 55 forms, 51 kept their energy within 0.05 eV. The other four differed by 0.3 to 0.5 eV (20 to 35% of r²SCAN's mean gap), two each way, so a search can miss a lower form. In cells four times as large, relaxed again in r²SCAN at the lower cutoff and with no new search, 55 formation energies moved by 0.13 eV, and 39 levels by 0.12 (root mean squares; both about 9% of that gap). Those of charged added O, of two holes and of two trapped electrons moved by up to 0.5. At the same structures, 16 r²SCAN levels differed in VASP by 0.04 eV, and 47 formation energies by 0.08 (root mean squares; 3 and 6% of that gap).", "lab_check": "No energy or level of this defect in an amorphous film was compared with a measurement, so those and their trends with composition are unchecked. In crystals, the enthalpies of making ZnCl₂, GaCl₃ and InCl₃ from their metals' oxides and Cl₂, with O₂ given off, were compared with measured ones, at 298 K and with r²SCAN's harmonic modes. HSE06's were 0.06 eV off for each Cl (a root mean square; 25% of these small enthalpies), within our bar of 0.2 eV, r²SCAN's 28%, DD-PBE0's 24% and HISS's 9%. HSE06's changes between metals were off by 12% of the measured changes, within our bar of 50%. None has dispersion, which would lower these open crystals, so errors may cancel there. HSE06's gap of amorphous InGaZnO₄ is 21% under measured ones, and DD-PBE0's and HISS's are 8 to 9% over.", "cell": {"atoms": "Ga12 Zn60 O78", "side_Å": 12.41, "film's_density_g/cm³": 5.27}, "site": "cell 3, site 84, an O that was chosen at random, apart from its cell's others", "cell's_gap_eV": {"r²SCAN": 1.32, "HSE06": 2.51, "DD-PBE0": 3.58, "HISS": 3.39, "HSE06, relaxed": 2.53}, "calculated_static_permittivity_in_the_correction": 11.1, "charges": [{"charge": "−1", "starting_structures": "45", "it_is": "a chloride ion", "its_anions": [{"atom": "Cl", "its_metals_(and_how_many_O_each_has)": "Zn at 2.30 Å (3 O), Zn at 2.36 Å (3 O)", "Bader_charge_e": -0.66}], "from_the_chosen_site_Å": 3.7, "film's_change": {"furthest_move": "Zn by 1.63 Å", "move_over_0.5_Å": "1 Zn and 1 O", "bonds_broken": "3 Zn–O", "bonds_made": "1 Zn–O"}, "atoms_within_3.5_Å_xyz": "Cl 0.00 0.00 0.00; Zn 2.21 -0.51 -0.41; Zn -1.53 -1.43 1.09; Zn -0.94 1.38 -2.36; O -1.40 2.59 -0.94; O 2.89 -0.37 1.40; O -1.62 -2.06 -1.89; Zn 0.29 -1.95 -2.56; O -3.05 -0.41 1.14; O 0.00 -0.17 -3.31; O 2.15 -2.22 -1.48; O 2.86 0.62 -1.83; O -0.66 -1.94 2.82", "its_own_atoms'_wavenumbers_cm⁻¹": [260, 172, 112], "of_which_the_images'_correction_in_r²SCAN_eV": 0.12, "to_add_for_a_free_energy_eV": {"against": "1 bar of Cl₂", "100 °C": 0.33}}], "notes": ["At charge −1, this is the form into which it settled while its hops were searched, 0.13 eV under the first search's lowest in r²SCAN."], "note_on_the_runs": "A run of rough relaxations has up to four, with the time of all and the steps of the longest.", "run_times": ["rough r²SCAN relaxations of a search, in our DFT code, 15 runs (150 to 151 atoms): 62 to 983 s each on 4 vCPUs (AMD EPYC, Intel Xeon).", "relaxations with a learned potential, and not DFT (151 atoms): 5 s on one shared H100.", "r²SCAN relaxation and single point, in our DFT code, 3 runs (150 to 151 atoms): 164 to 223 s each on 8 vCPUs (AMD EPYC, Intel Xeon).", "single points in HSE06, DD-PBE0, HISS, with the search for lower states, in our DFT code, 3 runs (150 to 151 atoms): 37 to 57 s each on one H100.", "HSE06 relaxation and single point, in our DFT code, 3 runs (150 to 151 atoms): 21 to 24 s each on one H100.", "r²SCAN force constants by finite differences, in our DFT code, 3 runs (150 to 151 atoms): 139 to 365 s each on 8 vCPUs (AMD EPYC, Intel Xeon).", "the molecule Cl₂ in each method, with its modes, in our DFT code (2 atoms): 319 s on 8 vCPUs (Intel Xeon).", "single points in r²SCAN, HSE06, DD-PBE0, HISS, with the search for lower states, in our DFT code (150 atoms): 154 s on one H100.", "single points in HSE06, with the search for lower states, in our DFT code (150 atoms): 33 s on one H100."]}